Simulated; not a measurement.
{"formula": "Au8In3Ga2", "space_group": "C2/m", "property": "Bader charges", "method": {"name": "r²SCAN, with Bader's analysis of the density", "program": "our DFT code", "known_error": "In our tests on over 100 crystals, our DFT code's and VASP's mean charges of an element differed by 0.01 e in the median, and by about 0.3 e at most, in perchlorates, where our DFT code's match a calculation with all the electrons."}, "notes": ["Sites are numbered by element in the order of the structure's list, and are given only where an element's atoms differ by 0.05 e or more.", "A Bader charge is not an oxidation state: in a salt it's usually smaller, and in an alloy it also counts how the atoms share the space.", "Our own script averages the atoms' charges, and gives any maximum of the density on a bond between two like atoms of a non-metal or metalloid to those atoms.", "Electrons between the atoms, as in an electride, count as an atom's unless the density has a maximum there.", "The values leave out spin–orbit coupling."], "structure": {"cell": {"a": 10.74, "b": 8.766, "c": 5.624, "beta": 101.24}, "sites": [["Au", "4i", 0.1906, 0, 0.5791], ["Au", "4i", 0.464, 0, 0.7318], ["Au", "8j", 0.1809, 0.2291, 0.1908], ["In", "2a", 0, 0, 0], ["In", "4h", 0, 0.2241, 0.5], ["Ga", "4i", 0.3024, 0, 0.0537]], "relaxed_in": "r²SCAN", "starting_structure": "a calculated one from the Alexandria database"}, "values": {"mean_charges_e": {"Au": -0.47, "In": 0.77, "Ga": 0.73}, "charges_of_unlike_sites_e": {"In1": 0.69, "In2": 0.8}, "mean_basin_volumes_Å3": {"Au": 22.1, "In": 18.9, "Ga": 13.2}}, "ground_state": {"method": "r²SCAN", "program": "our DFT code", "energy_above_hull_meV_per_atom": 54, "magnetic_order": "none"}, "run_times": {"this_property": ["Our DFT code, r²SCAN single point with Bader charges (13 atoms, 384 k-points): 37 s on 16 vCPUs (Intel Xeon)."]}}